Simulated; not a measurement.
{"formula": "TiTaFeRu", "space_group": "P4mm", "property": "electric field gradients and quadrupole couplings", "method": {"name": "r²SCAN", "program": "dft", "known_error": "In our tests on 74 crystals, none a known magnet or with a U, 83 quadrupole couplings lay typically 10% from the measured ones, but small ones can be far off, and in four salts with nearly degenerate d orbitals Fe's Mössbauer splittings were mostly 1.6 to 3 times too large."}, "notes": ["The gradients are for atoms at rest. Vzz is the tensor's principal value of largest size. A coupling is the size of eQVzz/h, for the isotope's tabulated quadrupole moment Q (Stone, IAEA, INDC(NDS)-0833, 2021).", "Spin–orbit coupling is left out, which can move the gradients at and beside Ta. In our tests it moved some heavy elements' by next to nothing, and Bi's in Bi₂Se₃ by over half.", "The gradients are those of the magnetic state, whose order, uneven filling of the orbitals or slight distortion can give a site a gradient or an asymmetry that the structure's symmetry forbids. Where it makes a site's atoms differ, the largest is given. An NQR line leaves out the hyperfine field of that order, which would split it.", "The remaining notes are on the crystal's structure and ground state.", "r²SCAN puts the magnetic metals Cr, Fe and Co too low in energy beside many of their compounds, so one that has been made can seem unstable, most of all where that element is among its competing phases.", "r²SCAN can give a metal moments that are too large, or that the real one lacks, and can choose the wrong order."], "caution": "Some of these results are doubtful; see the notes after them.", "values": {"sites": {"Ti": {"Vzz_1e21_V_per_m2": -0.22, "asymmetry": 0.0, "Vzz_axis": "along c", "isotope": "49Ti", "quadrupole_coupling_size_MHz": 1.33, "highest_NQR_line_MHz": 0.286}, "Ta": {"Vzz_1e21_V_per_m2": 3.15, "asymmetry": 0.0, "isotope": "181Ta", "quadrupole_coupling_size_MHz": 241, "highest_NQR_line_MHz": 51.7}, "Fe": {"Vzz_1e21_V_per_m2": 1.1, "asymmetry": 0.0}, "Ru": {"Vzz_1e21_V_per_m2": 0.67, "asymmetry": 0.0, "isotope": "101Ru", "quadrupole_coupling_size_MHz": 7.49, "highest_NQR_line_MHz": 2.25}}}, "structure": {"cell": {"a": 3.072, "c": 6.134}, "sites": [["Ti", "1a", 0, 0, 0], ["Ta", "1a", 0, 0, 0.4835], ["Fe", "1b", 0.5, 0.5, 0.2397], ["Ru", "1b", 0.5, 0.5, 0.7462]], "relaxed_in": "r²SCAN", "starting_structure": "a calculated one from the Alexandria database"}, "ground_state": {"method": "r²SCAN", "program": "dft", "energy_above_hull_meV_per_atom": 65, "magnetic_order": "ferromagnetic"}, "notes_on_the_results": {"notes": ["At Ta, Fe and Ru, a coarser mesh of k-points may change the gradient by up to a quarter, or by 0.04 × 10²¹ V/m² where it is small."]}, "run_times": {"this_property": ["r²SCAN single point with electric field gradients, 2 runs (4 atoms, spin-polarised): 60 s (6,498 k-points) and 2.3 min (16,848 k-points) on 16 vCPUs (AMD EPYC)."]}}